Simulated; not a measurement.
{"formula": "LiCrZrS4", "space_group": "Imma", "property": "relaxed structure and formation energy", "method": {"name": "r²SCAN", "program": "dft", "known_error": "On compounds other than oxides and halides in our tests, it missed measured formation enthalpies by 0.06 eV per atom and volumes by 1.6% on average. Its competing phases and elements may have used any of our builds. Put on one zero, their energies agreed within 0.13 meV per atom in nine of ten, but about one magnetic run in fifty ended in another state."}, "notes": ["A learned potential took the relaxation's first steps, and DFT finished it. No distortion of lower symmetry was looked for, except any that an order of spins or orbitals brings, so the crystal may be unstable against one.", "The hull is built from a list of measured and predicted phases of these elements, in the same method. Most of those were relaxed by a learned potential and then loosely by DFT, which in a few left the potential's cell as it was.", "In our tests the cohesive energies of 22 transition metals missed by 0.4 eV per atom on average, and a compound carries its elements' errors in proportion.", "A label such as S1 counts that element's sites, in the structure's order.", "The formation energy is relative to bcc Li, antiferromagnetic bcc Cr, ω-Zr (lower in r²SCAN than its usual form) and orthorhombic S₈.", "Our list of phases has no other structure of this formula, so none was compared.", "Its gap is called direct or indirect in the zone of the magnetic cell, which is twice as large as the crystal's primitive cell and folds its bands.", "r²SCAN can choose the wrong magnetic order, or give one to a crystal that really has none."], "caution": "Some of these results are doubtful; see the notes after them.", "values": {"formation_energy_eV_per_atom": -1.5, "energy_above_hull_meV_per_atom": 11, "cohesive_energy_eV_per_atom": 4.72, "band_gap_eV": 1.39, "gap_is_direct": true, "least_direct_gap_eV": 1.39, "density_g_per_cm3": 3.34, "volume_Å3_per_atom": 19.79, "magnetic_order": "antiferromagnetic", "kind_of_order_is_decided_in_this_method": true, "net_moment_μB_per_formula_unit": 0.0, "dimensions_of_bonding": 3, "is_polar": false, "nearest_neighbours_Å": {"Li–S": 2.39, "Cr–S": 2.44, "Zr–S": 2.56}, "neighbours": {"Li": "4 S (2 at 2.39 and 2 at 2.41 Å) [LiS₄ tetrahedron, angles 103 to 120°]", "Cr": "6 S (4 at 2.44 and 2 at 2.45 Å) [CrS₆ octahedron, angles 84 to 96°]", "Zr": "6 S (2 at 2.56 and 4 at 2.57 Å) [ZrS₆ octahedron, angles 84 to 96°]", "S1": "1 Li at 2.41 Å, 2 Cr at 2.44 Å and 1 Zr at 2.56 Å", "S2": "1 Li at 2.39 Å, 1 Cr at 2.45 Å and 2 Zr at 2.57 Å"}, "shortest_distances_of_other_pairs_Å": {"Cr–Cr": 3.63, "Cr–Zr": 3.65, "Zr–Zr": 3.72}, "lowest_mixture_of_other_formulas": [{"formula": "LiCrS2", "space_group": "P-3m1", "share_of_atoms": 0.571, "formation_energy_eV_per_atom": -1.299, "structure_is_from": "the Materials Project"}, {"formula": "ZrS2", "space_group": "P-3m1", "share_of_atoms": 0.429, "formation_energy_eV_per_atom": -1.793, "structure_is_from": "the Materials Project"}], "energy_above_that_mixture_meV_per_atom": 11}, "structure": {"cell": {"a": 7.263, "b": 7.448, "c": 10.242}, "sites": [["Li", "4e", 0, 0.25, 0.6342], ["Cr", "4c", 0.25, 0.25, 0.25], ["Zr", "4a", 0, 0, 0], ["S", "8h", 0, 0.0304, 0.2489], ["S", "8i", 0.2427, 0.25, 0.0106]], "relaxed_in": "r²SCAN", "before_relaxation": {"source": "a calculated one, made by putting other elements into a structure from the Materials Project or the Crystallography Open Database and relaxing it with the learned potential PET-OMat", "space_group": "Imma", "cell": {"a": 7.305, "b": 7.439, "c": 10.215}, "sites": [["Li", "4e", 0, 0.25, 0.6329], ["Cr", "4c", 0.25, 0.25, 0.25], ["Zr", "4a", 0, 0, 0], ["S", "8h", 0, 0.0321, 0.2502], ["S", "8i", 0.2422, 0.25, 0.0105]]}}, "notes_on_the_results": {"notes": ["Through its 4 S, Li shares corners with 6 Cr and 6 Zr. Through its 6 S, Cr shares edges with 2 Cr and 4 Zr, and corners with 6 Li. Through its 6 S, Zr shares edges with 4 Cr and 2 Zr, and corners with 6 Li.", "Without a U, the gap in r²SCAN of a compound with moments on an open d shell can be several times too narrow."]}, "run_times": {"relaxation_and_ground_state": ["The learned potential PET-OMat, first guess at the structure, which DFT may not use (14 atoms): 13 s on 4 vCPUs (AMD EPYC).", "r²SCAN single point, 8 runs: from 8 s (14 atoms, 3×3×3 k-mesh, light settings) to 45 s (28 atoms, 16 k-points, spin-polarised, light settings) on 4 vCPUs (Intel Xeon), summing to 2.8 min.", "r²SCAN single point, 7 runs (spin-polarised): from 8 s (14 atoms, 5×5×5 k-mesh) to 31 s (28 atoms, 72 k-points) on 16 vCPUs (Intel Xeon), summing to 1.9 min.", "r²SCAN relaxation (14 atoms, 72 k-points, spin-polarised, 6 steps): 11 s on 16 vCPUs (Intel Xeon).", "r²SCAN single point with band energies, 3 runs (28 atoms, 72 k-points, spin-polarised): from 20 s (bands at 15 k-points) to 47 s (bands at 42 k-points) on 16 vCPUs (Intel Xeon), summing to 96 s.", "Together these used 70 vCPU-minutes."]}}